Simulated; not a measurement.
{"material": "amorphous B₀.₆Nb₀.₄O₁.₉ on 4H-SiC", "family": "amorphous insulators on GaN and silicon carbide", "design": {"channel": "4H-SiC", "host": "B", "guest": "Nb", "share": 0.4, "nitrogen": 0}, "what": "one periodic stack of amorphous B₀.₆Nb₀.₄O₁.₉ and 4H-SiC(0001), with two interfaces", "formula": "Nb15B23C120H24O84Si120", "method": "Quenched from the melt with the learned potential PET-MAD, and partly relaxed in r²SCAN with the channel's inner planes held. The barriers use this stack's line-up, HSE06 edges for the channel, and dielectric-dependent PBE0 edges for the vibrating glass. The channel is two mirrored halves, whose backs are capped with hydrogen and face each other across a gap.", "check_against_measurements": {"summary": "Barriers for holes were compared with 18 photoemission values from three groups, mostly of simple oxides on GaN. A change of insulator within one group's values was 0.63 eV off, against 1.03 eV for predicting no change, but among the metal oxides alone it was hardly better than predicting no change. Barriers for electrons failed the same check (1.6 eV off, no better than no change), and oxynitrides, the interface's own dipole and the other properties are unchecked.", "properties": {"barrier for holes": {"bar": "missed, with an error in a change of 0.63 eV, where 0.5 was allowed and predicting no change gives 1.03", "least_change_taken_as_resolved": "0.65 eV"}}, "failed": {"barrier for electrons": "an error in a change of 1.63 eV, against a bar of 0.50 and 1.60 for predicting no change"}}, "known_limit": "Against 12 measured cases on GaN and SiC, ten of this method's conduction edges were within about 0.8 eV, as often high as low. MgO's was about 3 eV too low, and that of an oxide of Al and Ti 1.5 eV too high. So a change in the barrier for electrons between insulators was no better than predicting none.", "caveats": ["By our own rule, a cell is partly crystallised if its cations' strongest Bragg peak is over half a perfect crystal's. Glassy ones have 0.15 to 0.4 of it, and some lie between.", "The hybrid's gaps of these glasses can miss those of real films by about 2 eV either way. Silica's is 9.9 eV against a measured 8.9 (Afanas'ev and Stesmans, 2000), and MgO's barriers on GaN are 2.3 eV for holes and 0.1 for electrons, against a measured 1.2 and 2.8 (Supardan and colleagues, 2019)."], "quench_ps": 13.8, "partly_crystallised": false, "strongest_bragg_peak_of_the_cations": 0.235, "barriers_ev": {"electrons": 0.169, "holes": 2.945}, "r2scan_gap_at_one_k_point_ev": 1.877, "largest_force_left_ev_angstrom": 0.093, "structure_from_learned_potential": {"lattice_angstrom": [[9.228, 5.328, 0.0], [-9.228, 5.328, 0.0], [0.0, 0.0, 48.365]], "sites_fractional": [["Si", 0.0029, 0.4968, 0.5674], ["Si", 0.1699, 0.8363, 0.5665], ["Si", 0.0015, 0.0003, 0.5665], ["Si", 0.1643, 0.3363, 0.5661], ["Si", 0.3424, 0.6715, 0.5672], ["Si", 0.332, 0.166, 0.5656], ["Si", 0.5019, 0.4972, 0.5659], ["Si", 0.6631, 0.8328, 0.5656], ["Si", 0.5028, 0.0044, 0.5663], ["Si", 0.6642, 0.3362, 0.5669], ["Si", 0.8383, 0.6721, 0.5682], ["Si", 0.8303, 0.1655, 0.5673], ["C", 0.1701, 0.6669, 0.5553], ["C", 0.3349, 0.0011, 0.5531], ["C", 0.1664, 0.1696, 0.5536], ["C", 0.3358, 0.5015, 0.5542], ["C", 0.5008, 0.8369, 0.5524], ["C", 0.4987, 0.3317, 0.5526], ["C", 0.6687, 0.6669, 0.5542], ["C", 0.8329, 0.9992, 0.5542], ["C", 0.668, 0.1716, 0.5536], ["C", 0.8363, 0.5029, 0.5555], ["C", 0.002, 0.834, 0.5534], ["C", 0.9971, 0.3311, 0.5529], ["Si", 0.1674, 0.6667, 0.5153], ["Si", 0.3337, 0.0001, 0.5144], ["Si", 0.1664, 0.1672, 0.5146], ["Si", 0.3338, 0.5004, 0.5148], ["Si", 0.4998, 0.8339, 0.5142], ["Si", 0.4996, 0.3326, 0.5141], ["Si", 0.6674, 0.6667, 0.5148], ["Si", 0.8333, 0.0, 0.5149], ["Si", 0.667, 0.1678, 0.5147], ["Si", 0.834, 0.5006, 0.5154], ["Si", 1.0, 0.8331, 0.5146], ["Si", 0.9989, 0.3325, 0.5145], ["C", 0.1667, 0.5, 0.5017], ["C", 0.3333, 0.8333, 0.5017], ["C", 0.1667, 1.0, 0.5017], ["C", 0.3333, 0.3333, 0.5017], ["C", 0.5, 0.6667, 0.5017], ["C", 0.5, 0.1667, 0.5017], ["C", 0.6667, 0.5, 0.5017], ["C", 0.8333, 0.8333, 0.5017], ["C", 0.6667, 1.0, 0.5017], ["C", 0.8333, 0.3333, 0.5017], ["C", 0.0, 0.6667, 0.5017], ["C", 0.0, 0.1667, 0.5017], ["Si", 0.1667, 0.5, 0.4625], ["Si", 0.3333, 0.8333, 0.4625], ["Si", 0.1667, 1.0, 0.4625], ["Si", 0.3333, 0.3333, 0.4625], ["Si", 0.5, 0.6667, 0.4625], ["Si", 0.5, 0.1667, 0.4625], ["Si", 0.6667, 0.5, 0.4625], ["Si", 0.8333, 0.8333, 0.4625], ["Si", 0.6667, 1.0, 0.4625], ["Si", 0.8333, 0.3333, 0.4625], ["Si", 0.0, 0.6667, 0.4625], ["Si", 0.0, 0.1667, 0.4625], ["C", 0.1667, 0.6667, 0.4495], ["C", 0.3333, 0.0, 0.4495], ["C", 0.1667, 0.1667, 0.4495], ["C", 0.3333, 0.5, 0.4495], ["C", 0.5, 0.8333, 0.4495], ["C", 0.5, 0.3333, 0.4495], ["C", 0.6667, 0.6667, 0.4495], ["C", 0.8333, 0.0, 0.4495], ["C", 0.6667, 0.1667, 0.4495], ["C", 0.8333, 0.5, 0.4495], ["C", 0.0, 0.8333, 0.4495], ["C", 0.0, 0.3333, 0.4495], ["Si", 0.1667, 0.6667, 0.4104], ["Si", 0.3333, 0.0, 0.4104], ["Si", 0.1667, 0.1667, 0.4104], ["Si", 0.3333, 0.5, 0.4104], ["Si", 0.5, 0.8333, 0.4104], ["Si", 0.5, 0.3333, 0.4104], ["Si", 0.6667, 0.6667, 0.4104], ["Si", 0.8333, 0.0, 0.4104], ["Si", 0.6667, 0.1667, 0.4104], ["Si", 0.8333, 0.5, 0.4104], ["Si", 0.0, 0.8333, 0.4104], ["Si", 0.0, 0.3333, 0.4104], ["C", 1.0, 0.5, 0.3975], ["C", 0.1667, 0.8333, 0.3975], ["C", 0.0, 0.0, 0.3975], ["C", 0.1667, 0.3333, 0.3975], ["C", 0.3333, 0.6667, 0.3975], ["C", 0.3333, 0.1667, 0.3975], ["C", 0.5, 0.5, 0.3975], ["C", 0.6667, 0.8333, 0.3975], ["C", 0.5, 1.0, 0.3975], ["C", 0.6667, 0.3333, 0.3975], ["C", 0.8333, 0.6667, 0.3975], ["C", 0.8333, 0.1667, 0.3975], ["Si", 1.0, 0.5, 0.3584], ["Si", 0.1667, 0.8333, 0.3584], ["Si", 0.0, 0.0, 0.3584], ["Si", 0.1667, 0.3333, 0.3584], ["Si", 0.3333, 0.6667, 0.3584], ["Si", 0.3333, 0.1667, 0.3584], ["Si", 0.5, 0.5, 0.3584], ["Si", 0.6667, 0.8333, 0.3584], ["Si", 0.5, 1.0, 0.3584], ["Si", 0.6667, 0.3333, 0.3584], ["Si", 0.8333, 0.6667, 0.3584], ["Si", 0.8333, 0.1667, 0.3584], ["C", 0.1667, 0.6667, 0.3453], ["C", 0.3333, 0.0, 0.3453], ["C", 0.1667, 0.1667, 0.3453], ["C", 0.3333, 0.5, 0.3453], ["C", 0.5, 0.8333, 0.3453], ["C", 0.5, 0.3333, 0.3453], ["C", 0.6667, 0.6667, 0.3453], ["C", 0.8333, 0.0, 0.3453], ["C", 0.6667, 0.1667, 0.3453], ["C", 0.8333, 0.5, 0.3453], ["C", 0.0, 0.8333, 0.3453], ["C", 0.0, 0.3333, 0.3453], ["H", 0.1667, 0.6667, 0.3232], ["H", 0.3333, 0.0, 0.3232], ["H", 0.1667, 0.1667, 0.3232], ["H", 0.3333, 0.5, 0.3232], ["H", 0.5, 0.8333, 0.3232], ["H", 0.5, 0.3333, 0.3232], ["H", 0.6667, 0.6667, 0.3232], ["H", 0.8333, 0.0, 0.3232], ["H", 0.6667, 0.1667, 0.3232], ["H", 0.8333, 0.5, 0.3232], ["H", 0.0, 0.8333, 0.3232], ["H", 0.0, 0.3333, 0.3232], ["Si", 0.9983, 0.5007, 0.9996], ["Si", 0.1673, 0.8359, 0.9991], ["Si", 0.0029, 0.0099, 0.998], ["Si", 0.164, 0.3305, 0.9991], ["Si", 0.3361, 0.6734, 0.9989], ["Si", 0.3338, 0.168, 0.0017], ["Si", 0.5028, 0.5033, 0.0004], ["Si", 0.6648, 0.8356, 0.0007], ["Si", 0.5005, 0.0014, 0.0034], ["Si", 0.6574, 0.3275, 0.9978], ["Si", 0.8267, 0.665, 0.9994], ["Si", 0.8292, 0.1676, 0.0005], ["C", 0.1665, 0.6683, 0.0121], ["C", 0.3314, 0.9995, 0.014], ["C", 0.1666, 0.1683, 0.0135], ["C", 0.3318, 0.5017, 0.0108], ["C", 0.4996, 0.8336, 0.0144], ["C", 0.4992, 0.3358, 0.0135], ["C", 0.6661, 0.6704, 0.0138], ["C", 0.8337, 0.0019, 0.0124], ["C", 0.6663, 0.1697, 0.014], ["C", 0.829, 0.4981, 0.0116], ["C", 0.998, 0.8362, 0.0103], ["C", 0.9993, 0.3342, 0.0125], ["Si", 0.1668, 0.6671, 0.0516], ["Si", 0.3325, 0.9995, 0.0526], ["Si", 0.1663, 0.1669, 0.0521], ["Si", 0.3328, 0.5001, 0.0512], ["Si", 0.4998, 0.8328, 0.0527], ["Si", 0.5004, 0.334, 0.0521], ["Si", 0.6667, 0.6674, 0.0523], ["Si", 0.8337, 0.0002, 0.0517], ["Si", 0.6671, 0.168, 0.0524], ["Si", 0.832, 0.4991, 0.0513], ["Si", 0.9996, 0.8342, 0.051], ["Si", 0.9999, 0.3335, 0.0517], ["C", 0.1667, 0.5, 0.065], ["C", 0.3333, 0.8333, 0.065], ["C", 0.1667, 1.0, 0.065], ["C", 0.3333, 0.3333, 0.065], ["C", 0.5, 0.6667, 0.065], ["C", 0.5, 0.1667, 0.065], ["C", 0.6667, 0.5, 0.065], ["C", 0.8333, 0.8333, 0.065], ["C", 0.6667, 1.0, 0.065], ["C", 0.8333, 0.3333, 0.065], ["C", 0.0, 0.6667, 0.065], ["C", 0.0, 0.1667, 0.065], ["Si", 0.1667, 0.5, 0.1041], ["Si", 0.3333, 0.8333, 0.1041], ["Si", 0.1667, 1.0, 0.1041], ["Si", 0.3333, 0.3333, 0.1041], ["Si", 0.5, 0.6667, 0.1041], ["Si", 0.5, 0.1667, 0.1041], ["Si", 0.6667, 0.5, 0.1041], ["Si", 0.8333, 0.8333, 0.1041], ["Si", 0.6667, 1.0, 0.1041], ["Si", 0.8333, 0.3333, 0.1041], ["Si", 0.0, 0.6667, 0.1041], ["Si", 0.0, 0.1667, 0.1041], ["C", 0.1667, 0.6667, 0.1172], ["C", 0.3333, 0.0, 0.1172], ["C", 0.1667, 0.1667, 0.1172], ["C", 0.3333, 0.5, 0.1172], ["C", 0.5, 0.8333, 0.1172], ["C", 0.5, 0.3333, 0.1172], ["C", 0.6667, 0.6667, 0.1172], ["C", 0.8333, 0.0, 0.1172], ["C", 0.6667, 0.1667, 0.1172], ["C", 0.8333, 0.5, 0.1172], ["C", 0.0, 0.8333, 0.1172], ["C", 0.0, 0.3333, 0.1172], ["Si", 0.1667, 0.6667, 0.1562], ["Si", 0.3333, 0.0, 0.1562], ["Si", 0.1667, 0.1667, 0.1562], ["Si", 0.3333, 0.5, 0.1562], ["Si", 0.5, 0.8333, 0.1562], ["Si", 0.5, 0.3333, 0.1562], ["Si", 0.6667, 0.6667, 0.1562], ["Si", 0.8333, 0.0, 0.1562], ["Si", 0.6667, 0.1667, 0.1562], ["Si", 0.8333, 0.5, 0.1562], ["Si", 0.0, 0.8333, 0.1562], ["Si", 0.0, 0.3333, 0.1562], ["C", 1.0, 0.5, 0.1691], ["C", 0.1667, 0.8333, 0.1691], ["C", 0.0, 0.0, 0.1691], ["C", 0.1667, 0.3333, 0.1691], ["C", 0.3333, 0.6667, 0.1691], ["C", 0.3333, 0.1667, 0.1691], ["C", 0.5, 0.5, 0.1691], ["C", 0.6667, 0.8333, 0.1691], ["C", 0.5, 1.0, 0.1691], ["C", 0.6667, 0.3333, 0.1691], ["C", 0.8333, 0.6667, 0.1691], ["C", 0.8333, 0.1667, 0.1691], ["Si", 1.0, 0.5, 0.2082], ["Si", 0.1667, 0.8333, 0.2082], ["Si", 0.0, 0.0, 0.2082], ["Si", 0.1667, 0.3333, 0.2082], ["Si", 0.3333, 0.6667, 0.2082], ["Si", 0.3333, 0.1667, 0.2082], ["Si", 0.5, 0.5, 0.2082], ["Si", 0.6667, 0.8333, 0.2082], ["Si", 0.5, 1.0, 0.2082], ["Si", 0.6667, 0.3333, 0.2082], ["Si", 0.8333, 0.6667, 0.2082], ["Si", 0.8333, 0.1667, 0.2082], ["C", 0.1667, 0.6667, 0.2213], ["C", 0.3333, 0.0, 0.2213], ["C", 0.1667, 0.1667, 0.2213], ["C", 0.3333, 0.5, 0.2213], ["C", 0.5, 0.8333, 0.2213], ["C", 0.5, 0.3333, 0.2213], ["C", 0.6667, 0.6667, 0.2213], ["C", 0.8333, 0.0, 0.2213], ["C", 0.6667, 0.1667, 0.2213], ["C", 0.8333, 0.5, 0.2213], ["C", 0.0, 0.8333, 0.2213], ["C", 0.0, 0.3333, 0.2213], ["H", 0.1667, 0.6667, 0.2434], ["H", 0.3333, 0.0, 0.2434], ["H", 0.1667, 0.1667, 0.2434], ["H", 0.3333, 0.5, 0.2434], ["H", 0.5, 0.8333, 0.2434], ["H", 0.5, 0.3333, 0.2434], ["H", 0.6667, 0.6667, 0.2434], ["H", 0.8333, 0.0, 0.2434], ["H", 0.6667, 0.1667, 0.2434], ["H", 0.8333, 0.5, 0.2434], ["H", 0.0, 0.8333, 0.2434], ["H", 0.0, 0.3333, 0.2434], ["O", 0.1778, 0.8585, 0.6], ["Nb", 0.0325, 0.7148, 0.6835], ["O", 0.8516, 0.2974, 0.927], ["O", 0.3256, 0.1635, 0.9159], ["O", 0.0005, 0.6335, 0.8362], ["O", 0.9208, 0.0837, 0.8268], ["O", 0.6947, 0.9042, 0.7867], ["O", 0.0145, 0.4775, 0.601], ["O", 0.9273, 0.9138, 0.7772], ["O", 0.1483, 0.7031, 0.9251], ["O", 0.1385, 0.1544, 0.6417], ["O", 0.3572, 0.9285, 0.9305], ["O", 0.0987, 0.8248, 0.7745], ["B", 0.9388, 0.4882, 0.8292], ["O", 0.7075, 0.6875, 0.7517], ["Nb", 0.6872, 0.4552, 0.895], ["O", 0.067, 0.6693, 0.7209], ["O", 0.5172, 0.0144, 0.5996], ["B", 0.0303, 0.8953, 0.7648], ["O", 0.3158, 0.7736, 0.7598], ["O", 0.1477, 0.3078, 0.9652], ["Nb", 0.5183, 0.8689, 0.9438], ["O", 0.4377, 0.954, 0.8782], ["O", 0.6432, 0.3486, 0.6006], ["B", 0.2655, 0.0256, 0.6837], ["Nb", 0.0058, 0.4994, 0.9266], ["B", 0.5651, 0.4028, 0.6131], ["O", 0.256, 0.2621, 0.7463], ["O", 0.0294, 0.5811, 0.664], ["O", 0.9793, 0.8498, 0.8332], ["O", 0.4376, 0.2366, 0.771], ["B", 0.9098, 0.2806, 0.86], ["B", 0.0466, 0.2804, 0.9037], ["O", 0.0746, 0.9425, 0.7378], ["B", 0.455, 0.0129, 0.852], ["O", 0.9968, 0.0006, 0.6863], ["O", 0.8251, 0.0314, 0.6538], ["Nb", 0.7562, 0.8856, 0.7468], ["O", 0.1189, 0.4296, 0.9099], ["B", 0.8612, 0.7453, 0.6277], ["O", 0.6273, 0.3024, 0.9649], ["Nb", 0.4448, 0.1515, 0.9377], ["O", 0.8233, 0.1631, 0.9671], ["B", 0.2218, 0.8232, 0.9406], ["O", 0.4924, 0.4635, 0.7527], ["O", 0.5223, 0.8376, 0.6387], ["Nb", 0.6121, 0.7214, 0.8757], ["B", 0.6599, 0.5705, 0.9533], ["O", 0.7595, 0.1954, 0.858], ["Nb", 0.8155, 0.8468, 0.6759], ["O", 0.5822, 0.8943, 0.7432], ["B", 0.794, 0.5201, 0.7949], ["O", 0.3611, 0.7081, 0.9652], ["O", 0.0153, 0.0469, 0.9643], ["Nb", 0.5011, 0.8842, 0.7784], ["O", 0.6402, 0.153, 0.6521], ["O", 0.5988, 0.2747, 0.9093], ["O", 0.4089, 0.9187, 0.8299], ["O", 0.2276, 0.8943, 0.6966], ["B", 0.0703, 0.1791, 0.9504], ["O", 0.0024, 0.5044, 0.9658], ["O", 0.4219, 0.7334, 0.8079], ["O", 0.3188, 0.1534, 0.5995], ["Nb", 0.1157, 0.1412, 0.7199], ["B", 0.6676, 0.249, 0.8546], ["O", 0.0823, 0.2667, 0.6973], ["B", 0.4309, 0.8252, 0.8812], ["O", 0.3756, 0.6849, 0.6008], ["O", 0.6803, 0.7966, 0.8401], ["O", 0.8159, 0.1574, 0.6008], ["O", 0.8874, 0.5378, 0.9028], ["O", 0.8509, 0.4394, 0.8057], ["B", 0.6379, 0.5442, 0.7592], ["O", 0.4788, 0.7806, 0.9035], ["O", 0.5294, 0.5182, 0.9669], ["Nb", 0.6596, 0.0432, 0.6292], ["O", 0.848, 0.695, 0.6895], ["B", 0.3954, 0.3202, 0.7566], ["O", 0.2805, 0.0235, 0.6556], ["O", 0.5362, 0.3816, 0.6411], ["O", 0.6688, 0.0487, 0.9288], ["O", 0.3668, 0.0342, 0.7415], ["Nb", 0.0191, 0.194, 0.6606], ["B", 0.7795, 0.1719, 0.9409], ["O", 0.0139, 0.995, 0.5998], ["O", 0.1709, 0.8401, 0.9654], ["O", 0.8242, 0.6476, 0.8079], ["O", 0.1493, 0.3507, 0.5996], ["O", 0.4131, 0.7374, 0.8581], ["B", 0.4393, 0.1146, 0.764], ["O", 0.3494, 0.4267, 0.6646], ["B", 0.4085, 0.7892, 0.8315], ["O", 0.7626, 0.8203, 0.8953], ["Nb", 0.1735, 0.0049, 0.6227], ["O", 0.9794, 0.4055, 0.8445], ["O", 0.7078, 0.4806, 0.772], ["O", 0.0246, 0.3451, 0.64], ["Nb", 0.2042, 0.8358, 0.7405], ["O", 0.335, 0.159, 0.9685], ["O", 0.6475, 0.8398, 0.9663], ["O", 0.9172, 0.0625, 0.7359], ["B", 0.0623, 0.3927, 0.6134], ["O", 0.8484, 0.6831, 0.6021], ["O", 0.7114, 0.3913, 0.8581], ["Nb", 0.8481, 0.9085, 0.8169], ["O", 0.5138, 0.0661, 0.7804], ["O", 0.6385, 0.8265, 0.5992], ["B", 0.4402, 0.4069, 0.6531], ["O", 0.7942, 0.6471, 0.9659], ["O", 0.654, 0.5489, 0.9259], ["B", 0.5061, 0.7743, 0.6138], ["O", 0.0417, 0.1814, 0.9227], ["O", 0.5115, 0.48, 0.5996], ["O", 0.5243, 0.1559, 0.848], ["O", 0.7445, 0.735, 0.6413], ["O", 0.5084, 0.003, 0.9699], ["O", 0.5775, 0.5332, 0.8747], ["O", 0.2669, 0.1353, 0.6981], ["B", 0.9405, 0.7118, 0.8264], ["O", 0.9792, 0.2383, 0.8787], ["O", 0.7082, 0.8373, 0.7057], ["O", 0.9941, 0.8206, 0.6427]]}, "structure_after_r2scan": {"lattice_angstrom": [[9.228, 5.328, 0.0], [-9.228, 5.328, 0.0], [0.0, 0.0, 48.365]], "sites_fractional": [["Si", 0.0021, 0.494, 0.5678], ["Si", 0.1692, 0.834, 0.5663], ["Si", 0.0012, 0.9984, 0.5666], ["Si", 0.164, 0.334, 0.5662], ["Si", 0.3412, 0.6689, 0.5671], ["Si", 0.3319, 0.1641, 0.5655], ["Si", 0.5015, 0.495, 0.5662], ["Si", 0.6626, 0.8302, 0.5656], ["Si", 0.5024, 0.0025, 0.5663], ["Si", 0.6642, 0.3341, 0.5666], ["Si", 0.8379, 0.6695, 0.5679], ["Si", 0.8298, 0.1628, 0.5671], ["C", 0.1691, 0.6647, 0.5556], ["C", 0.3345, 0.9992, 0.5532], ["C", 0.1661, 0.1676, 0.5538], ["C", 0.3354, 0.4993, 0.5544], ["C", 0.5003, 0.835, 0.5526], ["C", 0.4982, 0.33, 0.5527], ["C", 0.6682, 0.6648, 0.5544], ["C", 0.8327, 0.997, 0.5544], ["C", 0.6676, 0.1695, 0.5537], ["C", 0.8363, 0.5008, 0.5555], ["C", 0.0016, 0.8324, 0.5535], ["C", 0.9968, 0.3291, 0.553], ["Si", 0.1672, 0.6663, 0.5153], ["Si", 0.3337, 0.9998, 0.5144], ["Si", 0.1663, 0.1669, 0.5146], ["Si", 0.3339, 0.4999, 0.5149], ["Si", 0.4997, 0.8337, 0.5142], ["Si", 0.4993, 0.3323, 0.5142], ["Si", 0.6672, 0.6663, 0.5149], ["Si", 0.8333, 0.9995, 0.5149], ["Si", 0.6669, 0.1675, 0.5147], ["Si", 0.8342, 0.5001, 0.5153], ["Si", 0.9999, 0.8329, 0.5146], ["Si", 0.9987, 0.3322, 0.5145], ["C", 0.1667, 0.5, 0.5017], ["C", 0.3333, 0.8333, 0.5017], ["C", 0.1667, 1.0, 0.5017], ["C", 0.3333, 0.3333, 0.5017], ["C", 0.5, 0.6667, 0.5017], ["C", 0.5, 0.1667, 0.5017], ["C", 0.6667, 0.5, 0.5017], ["C", 0.8333, 0.8333, 0.5017], ["C", 0.6667, 1.0, 0.5017], ["C", 0.8333, 0.3333, 0.5017], ["C", 0.0, 0.6667, 0.5017], ["C", 0.0, 0.1667, 0.5017], ["Si", 0.1667, 0.5, 0.4625], ["Si", 0.3333, 0.8333, 0.4625], ["Si", 0.1667, 1.0, 0.4625], ["Si", 0.3333, 0.3333, 0.4625], ["Si", 0.5, 0.6667, 0.4625], ["Si", 0.5, 0.1667, 0.4625], ["Si", 0.6667, 0.5, 0.4625], ["Si", 0.8333, 0.8333, 0.4625], ["Si", 0.6667, 1.0, 0.4625], ["Si", 0.8333, 0.3333, 0.4625], ["Si", 0.0, 0.6667, 0.4625], ["Si", 0.0, 0.1667, 0.4625], ["C", 0.1667, 0.6667, 0.4495], ["C", 0.3333, 0.0, 0.4495], ["C", 0.1667, 0.1667, 0.4495], ["C", 0.3333, 0.5, 0.4495], ["C", 0.5, 0.8333, 0.4495], ["C", 0.5, 0.3333, 0.4495], ["C", 0.6667, 0.6667, 0.4495], ["C", 0.8333, 0.0, 0.4495], ["C", 0.6667, 0.1667, 0.4495], ["C", 0.8333, 0.5, 0.4495], ["C", 0.0, 0.8333, 0.4495], ["C", 0.0, 0.3333, 0.4495], ["Si", 0.1667, 0.6667, 0.4104], ["Si", 0.3333, 0.0, 0.4104], ["Si", 0.1667, 0.1667, 0.4104], ["Si", 0.3333, 0.5, 0.4104], ["Si", 0.5, 0.8333, 0.4104], ["Si", 0.5, 0.3333, 0.4104], ["Si", 0.6667, 0.6667, 0.4104], ["Si", 0.8333, 0.0, 0.4104], ["Si", 0.6667, 0.1667, 0.4104], ["Si", 0.8333, 0.5, 0.4104], ["Si", 0.0, 0.8333, 0.4104], ["Si", 0.0, 0.3333, 0.4104], ["C", 1.0, 0.5, 0.3975], ["C", 0.1667, 0.8333, 0.3975], ["C", 0.0, 0.0, 0.3975], ["C", 0.1667, 0.3333, 0.3975], ["C", 0.3333, 0.6667, 0.3975], ["C", 0.3333, 0.1667, 0.3975], ["C", 0.5, 0.5, 0.3975], ["C", 0.6667, 0.8333, 0.3975], ["C", 0.5, 1.0, 0.3975], ["C", 0.6667, 0.3333, 0.3975], ["C", 0.8333, 0.6667, 0.3975], ["C", 0.8333, 0.1667, 0.3975], ["Si", 1.0, 0.5, 0.3584], ["Si", 0.1667, 0.8333, 0.3584], ["Si", 0.0, 0.0, 0.3584], ["Si", 0.1667, 0.3333, 0.3584], ["Si", 0.3333, 0.6667, 0.3584], ["Si", 0.3333, 0.1667, 0.3584], ["Si", 0.5, 0.5, 0.3584], ["Si", 0.6667, 0.8333, 0.3584], ["Si", 0.5, 1.0, 0.3584], ["Si", 0.6667, 0.3333, 0.3584], ["Si", 0.8333, 0.6667, 0.3584], ["Si", 0.8333, 0.1667, 0.3584], ["C", 0.1667, 0.6667, 0.3453], ["C", 0.3333, 0.0, 0.3453], ["C", 0.1667, 0.1667, 0.3453], ["C", 0.3333, 0.5, 0.3453], ["C", 0.5, 0.8333, 0.3453], ["C", 0.5, 0.3333, 0.3453], ["C", 0.6667, 0.6667, 0.3453], ["C", 0.8333, 0.0, 0.3453], ["C", 0.6667, 0.1667, 0.3453], ["C", 0.8333, 0.5, 0.3453], ["C", 0.0, 0.8333, 0.3453], ["C", 0.0, 0.3333, 0.3453], ["H", 0.1667, 0.6667, 0.3232], ["H", 0.3333, 0.0, 0.3232], ["H", 0.1667, 0.1667, 0.3232], ["H", 0.3333, 0.5, 0.3232], ["H", 0.5, 0.8333, 0.3232], ["H", 0.5, 0.3333, 0.3232], ["H", 0.6667, 0.6667, 0.3232], ["H", 0.8333, 0.0, 0.3232], ["H", 0.6667, 0.1667, 0.3232], ["H", 0.8333, 0.5, 0.3232], ["H", 0.0, 0.8333, 0.3232], ["H", 0.0, 0.3333, 0.3232], ["Si", 0.999, 0.4998, 0.9997], ["Si", 0.1672, 0.835, 0.9989], ["Si", 0.003, 0.0083, 0.9984], ["Si", 0.1642, 0.3295, 0.9994], ["Si", 0.3364, 0.6729, 0.9991], ["Si", 0.3336, 0.1667, 0.0018], ["Si", 0.5026, 0.5019, 0.0001], ["Si", 0.6656, 0.8351, 0.0009], ["Si", 0.5009, 0.0012, 0.0034], ["Si", 0.6575, 0.327, 0.9981], ["Si", 0.8265, 0.6633, 0.999], ["Si", 0.8301, 0.1673, 0.0007], ["C", 0.1667, 0.6679, 0.012], ["C", 0.3314, 0.9984, 0.0139], ["C", 0.1671, 0.1674, 0.0137], ["C", 0.3323, 0.5011, 0.0106], ["C", 0.5001, 0.8335, 0.0144], ["C", 0.4989, 0.335, 0.0135], ["C", 0.6661, 0.6692, 0.0135], ["C", 0.834, 0.0014, 0.0125], ["C", 0.6667, 0.1691, 0.0139], ["C", 0.8298, 0.4976, 0.0114], ["C", 0.9978, 0.8346, 0.0101], ["C", 0.9997, 0.3336, 0.0126], ["Si", 0.167, 0.6671, 0.0515], ["Si", 0.3325, 0.9992, 0.0525], ["Si", 0.1665, 0.1667, 0.0522], ["Si", 0.3329, 0.5, 0.0512], ["Si", 0.4999, 0.8328, 0.0527], ["Si", 0.5002, 0.3338, 0.0521], ["Si", 0.6667, 0.6672, 0.0522], ["Si", 0.8336, 1.0, 0.0518], ["Si", 0.6671, 0.1679, 0.0524], ["Si", 0.8321, 0.4989, 0.0512], ["Si", 0.9994, 0.8337, 0.0509], ["Si", 0.9999, 0.3334, 0.0518], ["C", 0.1667, 0.5, 0.065], ["C", 0.3333, 0.8333, 0.065], ["C", 0.1667, 1.0, 0.065], ["C", 0.3333, 0.3333, 0.065], ["C", 0.5, 0.6667, 0.065], ["C", 0.5, 0.1667, 0.065], ["C", 0.6667, 0.5, 0.065], ["C", 0.8333, 0.8333, 0.065], ["C", 0.6667, 1.0, 0.065], ["C", 0.8333, 0.3333, 0.065], ["C", 0.0, 0.6667, 0.065], ["C", 0.0, 0.1667, 0.065], ["Si", 0.1667, 0.5, 0.1041], ["Si", 0.3333, 0.8333, 0.1041], ["Si", 0.1667, 1.0, 0.1041], ["Si", 0.3333, 0.3333, 0.1041], ["Si", 0.5, 0.6667, 0.1041], ["Si", 0.5, 0.1667, 0.1041], ["Si", 0.6667, 0.5, 0.1041], ["Si", 0.8333, 0.8333, 0.1041], ["Si", 0.6667, 1.0, 0.1041], ["Si", 0.8333, 0.3333, 0.1041], ["Si", 0.0, 0.6667, 0.1041], ["Si", 0.0, 0.1667, 0.1041], ["C", 0.1667, 0.6667, 0.1172], ["C", 0.3333, 0.0, 0.1172], ["C", 0.1667, 0.1667, 0.1172], ["C", 0.3333, 0.5, 0.1172], ["C", 0.5, 0.8333, 0.1172], ["C", 0.5, 0.3333, 0.1172], ["C", 0.6667, 0.6667, 0.1172], ["C", 0.8333, 0.0, 0.1172], ["C", 0.6667, 0.1667, 0.1172], ["C", 0.8333, 0.5, 0.1172], ["C", 0.0, 0.8333, 0.1172], ["C", 0.0, 0.3333, 0.1172], ["Si", 0.1667, 0.6667, 0.1562], ["Si", 0.3333, 0.0, 0.1562], ["Si", 0.1667, 0.1667, 0.1562], ["Si", 0.3333, 0.5, 0.1562], ["Si", 0.5, 0.8333, 0.1562], ["Si", 0.5, 0.3333, 0.1562], ["Si", 0.6667, 0.6667, 0.1562], ["Si", 0.8333, 0.0, 0.1562], ["Si", 0.6667, 0.1667, 0.1562], ["Si", 0.8333, 0.5, 0.1562], ["Si", 0.0, 0.8333, 0.1562], ["Si", 0.0, 0.3333, 0.1562], ["C", 1.0, 0.5, 0.1691], ["C", 0.1667, 0.8333, 0.1691], ["C", 0.0, 0.0, 0.1691], ["C", 0.1667, 0.3333, 0.1691], ["C", 0.3333, 0.6667, 0.1691], ["C", 0.3333, 0.1667, 0.1691], ["C", 0.5, 0.5, 0.1691], ["C", 0.6667, 0.8333, 0.1691], ["C", 0.5, 1.0, 0.1691], ["C", 0.6667, 0.3333, 0.1691], ["C", 0.8333, 0.6667, 0.1691], ["C", 0.8333, 0.1667, 0.1691], ["Si", 1.0, 0.5, 0.2082], ["Si", 0.1667, 0.8333, 0.2082], ["Si", 0.0, 0.0, 0.2082], ["Si", 0.1667, 0.3333, 0.2082], ["Si", 0.3333, 0.6667, 0.2082], ["Si", 0.3333, 0.1667, 0.2082], ["Si", 0.5, 0.5, 0.2082], ["Si", 0.6667, 0.8333, 0.2082], ["Si", 0.5, 1.0, 0.2082], ["Si", 0.6667, 0.3333, 0.2082], ["Si", 0.8333, 0.6667, 0.2082], ["Si", 0.8333, 0.1667, 0.2082], ["C", 0.1667, 0.6667, 0.2213], ["C", 0.3333, 0.0, 0.2213], ["C", 0.1667, 0.1667, 0.2213], ["C", 0.3333, 0.5, 0.2213], ["C", 0.5, 0.8333, 0.2213], ["C", 0.5, 0.3333, 0.2213], ["C", 0.6667, 0.6667, 0.2213], ["C", 0.8333, 0.0, 0.2213], ["C", 0.6667, 0.1667, 0.2213], ["C", 0.8333, 0.5, 0.2213], ["C", 0.0, 0.8333, 0.2213], ["C", 0.0, 0.3333, 0.2213], ["H", 0.1667, 0.6667, 0.2434], ["H", 0.3333, 0.0, 0.2434], ["H", 0.1667, 0.1667, 0.2434], ["H", 0.3333, 0.5, 0.2434], ["H", 0.5, 0.8333, 0.2434], ["H", 0.5, 0.3333, 0.2434], ["H", 0.6667, 0.6667, 0.2434], ["H", 0.8333, 0.0, 0.2434], ["H", 0.6667, 0.1667, 0.2434], ["H", 0.8333, 0.5, 0.2434], ["H", 0.0, 0.8333, 0.2434], ["H", 0.0, 0.3333, 0.2434], ["O", 0.1772, 0.8556, 0.6001], ["Nb", 0.0235, 0.6951, 0.6826], ["O", 0.8635, 0.2948, 0.9264], ["O", 0.3457, 0.1974, 0.9163], ["O", 0.9976, 0.6309, 0.8387], ["O", 0.9513, 0.1003, 0.8219], ["O", 0.6956, 0.8877, 0.7888], ["O", 0.0121, 0.4704, 0.6015], ["O", 0.925, 0.8928, 0.7781], ["O", 0.1602, 0.7015, 0.9256], ["O", 0.1432, 0.1538, 0.6435], ["O", 0.3574, 0.9369, 0.9298], ["O", 0.0938, 0.8015, 0.7745], ["B", 0.9448, 0.4872, 0.8313], ["O", 0.7068, 0.6661, 0.7528], ["Nb", 0.6997, 0.4539, 0.8948], ["O", 0.0648, 0.6487, 0.7198], ["O", 0.5154, 0.0119, 0.5998], ["B", 0.0261, 0.8736, 0.7652], ["O", 0.3087, 0.7535, 0.7617], ["O", 0.1492, 0.3056, 0.9656], ["Nb", 0.5217, 0.8698, 0.9442], ["O", 0.4519, 0.9305, 0.8758], ["O", 0.6439, 0.3454, 0.6004], ["B", 0.2571, 0.0082, 0.6836], ["Nb", 0.0179, 0.4984, 0.927], ["B", 0.5676, 0.4005, 0.6131], ["O", 0.2523, 0.2414, 0.7471], ["O", 0.0102, 0.5587, 0.6626], ["O", 0.9745, 0.8444, 0.8337], ["O", 0.4363, 0.2105, 0.7694], ["B", 0.9279, 0.2814, 0.8606], ["B", 0.0611, 0.2792, 0.9043], ["O", 0.07, 0.9203, 0.7381], ["B", 0.4843, 0.9902, 0.8497], ["O", 0.9889, 0.9863, 0.6872], ["O", 0.8221, 0.0152, 0.6534], ["Nb", 0.7539, 0.8634, 0.7484], ["O", 0.1313, 0.4274, 0.9111], ["B", 0.8595, 0.7361, 0.6277], ["O", 0.627, 0.3029, 0.965], ["Nb", 0.4493, 0.1607, 0.9378], ["O", 0.8257, 0.1634, 0.9672], ["B", 0.2268, 0.8263, 0.9404], ["O", 0.4909, 0.4413, 0.7534], ["O", 0.5209, 0.8317, 0.6389], ["Nb", 0.6631, 0.7469, 0.8818], ["B", 0.6583, 0.5661, 0.9526], ["O", 0.7795, 0.1914, 0.8583], ["Nb", 0.8092, 0.8327, 0.676], ["O", 0.5745, 0.8621, 0.7458], ["B", 0.7913, 0.5078, 0.7975], ["O", 0.3639, 0.7098, 0.9653], ["O", 0.0166, 0.0444, 0.9648], ["Nb", 0.4895, 0.8514, 0.7806], ["O", 0.65, 0.1479, 0.6526], ["O", 0.6122, 0.2753, 0.9103], ["O", 0.4581, 0.8952, 0.8279], ["O", 0.2174, 0.8758, 0.696], ["B", 0.0752, 0.1764, 0.9511], ["O", 0.0051, 0.5016, 0.9658], ["O", 0.4214, 0.6872, 0.8081], ["O", 0.3187, 0.1501, 0.5997], ["Nb", 0.1104, 0.1249, 0.7204], ["B", 0.6798, 0.2351, 0.8543], ["O", 0.0822, 0.2534, 0.6975], ["B", 0.4428, 0.8007, 0.8803], ["O", 0.3737, 0.681, 0.6009], ["O", 0.7119, 0.8494, 0.8478], ["O", 0.816, 0.1527, 0.6008], ["O", 0.8965, 0.5357, 0.9033], ["O", 0.857, 0.4343, 0.808], ["B", 0.6348, 0.5229, 0.7607], ["O", 0.4994, 0.7747, 0.904], ["O", 0.5285, 0.5147, 0.9665], ["Nb", 0.659, 0.0369, 0.6284], ["O", 0.8432, 0.6805, 0.6895], ["B", 0.3931, 0.2968, 0.7564], ["O", 0.2761, 0.0118, 0.6556], ["O", 0.5477, 0.3809, 0.6414], ["O", 0.6755, 0.0467, 0.9288], ["O", 0.3636, 0.0074, 0.7401], ["Nb", 0.0118, 0.1797, 0.661], ["B", 0.7872, 0.1707, 0.9407], ["O", 0.015, 0.9938, 0.6004], ["O", 0.1716, 0.8387, 0.965], ["O", 0.8145, 0.6329, 0.8106], ["O", 0.1474, 0.3444, 0.5998], ["O", 0.4133, 0.702, 0.859], ["B", 0.4335, 0.0856, 0.763], ["O", 0.4144, 0.4595, 0.674], ["B", 0.4264, 0.7514, 0.832], ["O", 0.8146, 0.8325, 0.9014], ["Nb", 0.1744, 0.0019, 0.6223], ["O", 0.9933, 0.4103, 0.8463], ["O", 0.7036, 0.4625, 0.7749], ["O", 0.02, 0.3316, 0.6402], ["Nb", 0.1968, 0.8134, 0.7399], ["O", 0.3334, 0.1554, 0.9685], ["O", 0.6493, 0.839, 0.9663], ["O", 0.915, 0.0433, 0.7372], ["B", 0.0584, 0.3836, 0.6135], ["O", 0.8503, 0.6793, 0.6019], ["O", 0.7107, 0.3728, 0.8589], ["Nb", 0.8544, 0.918, 0.8178], ["O", 0.5002, 0.0336, 0.7804], ["O", 0.6369, 0.8226, 0.5994], ["B", 0.4782, 0.4237, 0.6577], ["O", 0.7921, 0.6419, 0.9654], ["O", 0.6521, 0.5474, 0.9247], ["B", 0.5039, 0.7691, 0.6138], ["O", 0.0513, 0.1778, 0.9231], ["O", 0.5116, 0.4764, 0.6001], ["O", 0.5432, 0.1325, 0.8456], ["O", 0.7403, 0.7199, 0.6414], ["O", 0.5113, 0.0023, 0.9697], ["O", 0.637, 0.5678, 0.8718], ["O", 0.2592, 0.1163, 0.6988], ["B", 0.9333, 0.7044, 0.8281], ["O", 0.9999, 0.2395, 0.8786], ["O", 0.7094, 0.8224, 0.7072], ["O", 0.9902, 0.8123, 0.6431]]}, "definitions": "The barrier for holes is the channel's valence edge less the insulator's, and that for electrons is the insulator's conduction edge less the channel's. By our own rule, the glass's valence edge passes over one filled level for every 20 anions, which in oxides usually puts it 0.2 to 0.7 eV under the highest, and with nitrogen can put it further. Its conduction edge passes over up to as many empty levels that are spread over fewer than ten atoms.", "run_times": ["r²SCAN and HSE06 on the channel's crystal (8 atoms): 8 s on 16 vCPUs (Intel Xeon).", "melt, quench and vibrations of the glass with PET-MAD, 6 runs (116 atoms): 2,376 to 4,167 s each on 4 vCPUs (AMD EPYC).", "r²SCAN relaxation of the glass in the DFT code, 6 runs (116 atoms): 283 to 1,138 s each on 16 vCPUs (AMD EPYC, Intel Xeon).", "levels of the glass in the DFT code, once with HSE06 and twice with dielectric-dependent PBE0, 6 runs (116 atoms): 295 to 1,042 s each on 16 vCPUs (AMD EPYC, Intel Xeon).", "melt and quench of the insulator on the channel with PET-MAD, 10 runs (290 atoms): 1,034 to 2,126 s each on 16 vCPUs (AMD EPYC, Intel Xeon).", "r²SCAN relaxation of the stack in the DFT code, 10 runs (386 atoms): 298 to 836 s each on 16 vCPUs (AMD EPYC, Intel Xeon)."]}